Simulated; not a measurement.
{"formula": "SnGeTe2", "space_group": "Pnma", "property": "point defect", "of": {"defect": "Ge vacancy"}, "method": {"name": "HSE06 supercell at one k-point, with the atoms held where r²SCAN+rVV10 left them after a search in PBEsol, and corrected for its size", "program": "VASP 6.6.1, with our DFT code for the band gap and the permittivities, and pydefect 0.10.1 for the correction"}, "notes": ["Charges from +2 to −2 were calculated, in a supercell of 64 atoms whose images lie 10.5 Å apart. There, at one mean-value k-point, away from Γ, VASP relaxed 13 defect structures with PBEsol, and then, with r²SCAN+rVV10, the best at each charge that the defect held. A relaxation stops, often at its first step in the second functional, once it is predicted to gain under 4 meV more in the first or 8 meV in the second, and that gain is counted. One that runs out of steps may have up to 50 meV left. The size correction (after Kumagai and Oba) uses a static permittivity taken as 14 to 32 by axis. In our DFT code's perturbation theory with r²SCAN a polar vibration is too near zero in frequency to fix the permittivity, and that vibration is taken as real and very soft.", "A shallow level's depth isn't the hybrid's own, since the model takes its mass and permittivity from the study in r²SCAN."], "caution": "Some of these results are doubtful; see the notes after them.", "values": {"host_band_gap_eV": 0.59, "stable_charges": [0, -1, -2], "transition_levels": [{"charges": "0/-1", "above_valence_band_eV": 0.01, "below_conduction_band_eV": 0.58, "kind": "shallow acceptor"}, {"charges": "-1/-2", "above_valence_band_eV": 0.05, "below_conduction_band_eV": 0.55, "kind": "shallow acceptor"}]}, "structure": {"cell": {"a": 6.444, "b": 4.175, "c": 19.996}, "sites": [["Sn", "4c", 0.156, 0.25, 0.057], ["Ge", "4c", 0.3279, 0.25, 0.8365], ["Te", "4c", 0.1172, 0.25, 0.4266], ["Te", "4c", 0.3943, 0.25, 0.6592]], "relaxed_in": "r²SCAN+rVV10", "starting_structure": "a calculated one from the Alexandria database"}, "ground_state": {"method": "r²SCAN+rVV10", "program": "our DFT code", "energy_above_hull_meV_per_atom": 109, "magnetic_order": "none"}, "notes_on_the_results": {"notes": ["VASP then ran HSE06 on two of the defect's structures and on the perfect cell, with the atoms held. Those are the states that were stable in r²SCAN or might become so, and the hybrid hasn't tested any other charge. The valence-band top is the perfect cell's highest level, moved by r²SCAN's step from its k-point to the true top, and the gap of 0.6 eV is HSE06's by our DFT code. These values leave out spin–orbit coupling, which narrows the ground state's gap by 0.08 eV.", "As the Fermi level rises through the gap, the defect's charge goes from 0 to −1, then −2. (0/−1) is shallow: no deeper state of its hole was found, and a hydrogen-like model with a calculated band mass of 0.42 free-electron masses binds it by roughly 0.012 eV. (−1/−2) is shallow: no deeper state of its hole was found, and a hydrogen-like model with a calculated band mass of 0.42 free-electron masses binds it by roughly 0.048 eV. No positive state was found to be stable in the gap.", "Counting from the valence-band top, the study from r²SCAN+rVV10's energies, in the same gap, has (0/−1) shallow, about 0.012 eV from the valence-band top by a hydrogen-like model; (−1/−2) shallow, about 0.048 eV from the valence-band top by a hydrogen-like model.", "At a charge of −2, its 3 nearest Te (at first 2.78 Å away) move by up to 0.2 Å outwards.", "In HSE06 some of the charge is in a band at a charge of −1, so that state is left out.", "At a charge of +2 at least one starting structure didn't settle, or rearranged the whole cell, and is left out. At a charge of 0 or above, the vacancy's holes can bond the anions around it in many ways. So further starting structures brought those anions together, or moved one towards the empty site. The most promising new structures, if any, were also relaxed in r²SCAN+rVV10, and count where it finds them clearly lower. A still lower one isn't ruled out.", "These further numbers aren't settled. A state at a charge of −1 isn't counted, since some of the charge is in a band. If it is counted, then by HSE06's own states, at −1 and −2, (−1/−2) lies 0.05 eV above the valence-band top. The energy of so spread a hole depends on the cell. At its one k-point, the perfect crystal's highest filled level lies 0.12 eV below the valence-band top, and the hole gains up to 0.06 eV by exchange with itself.", "The remaining notes are on the crystal's structure and ground state.", "Another structure of this formula, one from Alexandria in space group R-3m, lies 73 meV per atom below the crystal.", "In r²SCAN+rVV10, a gap as narrow as this crystal's is often half the real one, or less."], "on_the_method": {"known_error": "This sort of defect wasn't checked systematically, but donors' levels deeper than 0.1 eV were 0.3 eV from measured ones on average, and anion vacancies' 0.5 eV."}}, "run_times": {"this_property": ["Our DFT code, r²SCAN single point, 2 runs (16 atoms): 15 s (18 k-points) and 26 s (80 k-points) on 4 vCPUs (AMD EPYC).", "Our DFT code, r²SCAN single point with band energies, 5 runs (16 atoms, 48 k-points): from 13 s (bands at 30 k-points) to 24 s (bands at 44 k-points) on 16 vCPUs (AMD EPYC), summing to 86 s.", "Our DFT code, HSE06 single point with band energies (16 atoms, 30 k-points, bands at 4 k-points): 3.4 min on 32 vCPUs (AMD EPYC).", "Our DFT code, r²SCAN single point with band energies (16 atoms, 50 k-points, bands at 4 k-points): 23 s on 4 vCPUs (AMD EPYC).", "Our DFT code, r²SCAN DFPT Γ-point phonons, permittivity and Born charges with their ground state (16 atoms, 80 k-points, 198-point k-mesh for the density and further k-points of its own for the field's response): 4.2 min on 16 vCPUs (AMD EPYC).", "Our DFT code, r²SCAN DFPT Γ-point phonons with their ground state (16 atoms, 280 k-points): 5.8 min on 16 vCPUs (AMD EPYC).", "pydefect, finite-size charge corrections, 10 runs: 2 to 3 s each on 4 vCPUs (AMD EPYC), summing to 21 s.", "Its runs, timed or not, include those on the perfect crystal, and the semilocal search for the defect's structures."]}}